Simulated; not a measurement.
{"formula": "Sr2CoMoO6", "space_group": "P-1", "property": "effective masses", "method": {"name": "r²SCAN+U without spin–orbit coupling or phonons, as the bare bands' conductivity masses, averaged over each edge's carriers at 300 K", "program": "The DFT code and BoltzTraP2 26.3.1"}, "notes": ["A carrier's mass is the harmonic mean over directions.", "The distance to the next band is the least at one k-point, among the states within 0.1 eV of the edge.", "The moments are held in their order, which a real crystal may have lost at 300 K. Another order, even of nearly the same energy, can halve or double a heavy mass.", "These masses can depend strongly on the U, and with the same U two codes differed by a quarter in one of our tests. Real carriers in such a crystal may hop as small polarons, which are left out.", "The remaining notes are on the crystal's structure and ground state.", "In our tests on oxides, the gap in r²SCAN with a U missed measured ones by 0.5 eV on average, and was about as often too wide as too narrow.", "r²SCAN+U can choose the wrong magnetic order, or give one to a crystal that really has none.", "With a U, an order of the d orbitals can distort a crystal far more than it really does."], "caution": "Some of these results are doubtful; see the notes after them.", "values": {"electron_mass_mₑ": 2.9, "electron_masses_by_direction_mₑ": {"at 12° from a": 1.9, "at 20° from the normal to the ab plane": 3.4, "at 18° from b": 5.3}, "electron_density_of_states_mass_mₑ": 2.7, "effective_density_of_conduction_states_at_300_K_per_cm3": 1.1e+20, "distance_to_the_next_conduction_band_of_its_spin_eV": 0.22, "hole_mass_mₑ": 4.8, "hole_masses_by_direction_mₑ": {"at 8° from a": 2.5, "at 29° from c": 7.1, "at 20° from the normal to the ac plane": 14}, "hole_density_of_states_mass_mₑ": 7.1, "effective_density_of_valence_states_at_300_K_per_cm3": 4.8e+20, "distance_to_the_next_valence_band_of_its_spin_eV": 0.02}, "structure": {"cell": {"a": 5.573, "b": 5.582, "c": 5.591, "alpha": 119.51, "beta": 119.88, "gamma": 90.26}, "sites": [["Sr", "2i", 0.2522, 0.747, 0.4996], ["Co", "1a", 0, 0, 0], ["Mo", "1e", 0.5, 0.5, 0], ["O", "2i", 0.2219, 0.7017, 0.9925], ["O", "2i", 0.2752, 0.2067, 0.9616], ["O", "2i", 0.2832, 0.2809, 0.5206]], "relaxed_in": "r²SCAN+U (U = 2.3 eV on Co and 2.7 eV on Mo)", "starting_structure": "a calculated one from the Materials Project"}, "ground_state": {"method": "r²SCAN+U", "program": "dft", "energy_above_hull_meV_per_atom": 0, "magnetic_order": "antiferromagnetic"}, "notes_on_the_results": {"notes": ["The magnetic cell is twice as large as the crystal's primitive cell. That folds the bands, so the next band can be the same one, brought from another wavevector.", "The remaining notes are on the crystal's structure and ground state.", "The crystal's relaxation began in space group I4/m with 10 atoms in the primitive cell, and didn't keep that symmetry."], "on_the_method": {"known_error": "We have no test on magnets or on bands as narrow as its holes', whose masses depend strongly on the functional and the U, and whose real carriers often hop as small polarons."}}, "run_times": {"this_property": ["r²SCAN+U single point with band energies, 5 runs (20 atoms, 196 k-points, spin-polarised): from 31 s (bands at 54 k-points) to 68 s (bands at 320 k-points) on 16 vCPUs (AMD EPYC), summing to 4.2 min.", "BoltzTraP2, band interpolation and Boltzmann transport (20 atoms, 14 bands, 442 irreducible k-points): 14 s on 4 vCPUs (AMD EPYC).", "Together these used 68 vCPU-minutes."]}}